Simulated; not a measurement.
{"formula": "NiInTeO6", "space_group": "P4_2nm", "property": "relaxed structure and formation energy", "method": {"name": "r²SCAN+U (U = 2.4 eV on Ni)", "program": "dft", "known_error": "On oxides and halides with a U in our tests, it missed measured formation enthalpies by 0.03 eV per atom and volumes by 1% on average. Its competing phases and elements may have used one too. Put on one zero, their energies agreed within 0.13 meV per atom in nine of ten, but about one magnetic run in fifty ended in another state."}, "notes": ["A learned potential took the relaxation's first steps, and DFT finished it. No distortion of lower symmetry was looked for, except any that an order of spins or orbitals brings, so the crystal may be unstable against one.", "The values with spin–orbit coupling rest on a further run, with no atom moved and the spins started along c. All the others leave it out.", "The hull is built from a list of measured and predicted phases of these elements, in the same method. Most of those were relaxed by a learned potential and then loosely by DFT, which in a few left the potential's cell as it was.", "The energies of the metals with a U, and of O₂, F₂ and Cl₂, each have a shift that is fitted to measured formation enthalpies.", "A label such as O1 counts that element's sites, in the structure's order.", "Our list of phases has no other structure of this formula, so none was compared.", "Its gap is called direct or indirect in the zone of the magnetic cell, which is twice as large as the crystal's primitive cell and folds its bands.", "In our tests on oxides, the gap in r²SCAN with a U missed measured ones by 0.5 eV on average, and was about as often too wide as too narrow.", "r²SCAN+U can choose the wrong magnetic order, or give one to a crystal that really has none."], "caution": "Some of these results are doubtful; see the notes after them.", "structure": {"cell": {"a": 4.724, "c": 9.162}, "sites": [["Ni", "2a", 0, 0, 0], ["In", "2a", 0, 0, 0.3336], ["Te", "2a", 0, 0, 0.6661], ["O", "4c", 0.1776, 0.1776, 0.8349], ["O", "4c", 0.196, 0.196, 0.5166], ["O", "4c", 0.2053, 0.2053, 0.1597]], "relaxed_in": "r²SCAN+U (U = 2.4 eV on Ni)", "before_relaxation": {"source": "a calculated one from the Alexandria database", "space_group": "P4_2nm", "cell": {"a": 4.786, "c": 9.47}, "sites": [["Ni", "2a", 0, 0, 0], ["In", "2a", 0, 0, 0.332], ["Te", "2a", 0, 0, 0.667], ["O", "4c", 0.1821, 0.1821, 0.8264], ["O", "4c", 0.1941, 0.1941, 0.5152], ["O", "4c", 0.2097, 0.2097, 0.1607]]}}, "values": {"formation_energy_eV_per_atom": -1.295, "energy_above_hull_meV_per_atom": 99, "band_gap_eV": 0.28, "gap_is_direct": false, "least_direct_gap_eV": 0.43, "density_g_per_cm3": 6.45, "volume_Å3_per_atom": 11.36, "magnetic_order": "antiferromagnetic", "kind_of_order_is_decided_in_this_method": true, "net_moment_μB_per_formula_unit": 0.0, "formation_energy_with_spin_orbit_eV_per_atom": -1.286, "band_gap_with_spin_orbit_eV": 0.28, "dimensions_of_bonding": 3, "is_polar": true, "nearest_neighbours_Å": {"Te–O": 1.89, "Ni–O": 1.92, "In–O": 2.1}, "neighbours": {"Ni": "6 O (2 at 1.92, 2 at 2.01 and 2 at 2.04 Å) [NiO₆ octahedron, angles 76 to 99°]", "In": "6 O (2 at 2.10, 2 at 2.13 and 2 at 2.15 Å) [InO₆ octahedron, angles 76 to 101°]", "Te": "6 O (2 at 1.89, 2 at 1.95 and 2 at 1.97 Å) [TeO₆ octahedron, angles 75 to 99°]", "O1": "1 Ni at 1.92 Å, 1 Te at 1.95 Å and 1 In at 2.15 Å", "O2": "1 Te at 1.89 Å, 1 Ni at 2.04 Å and 1 In at 2.13 Å", "O3": "1 Te at 1.97 Å, 1 Ni at 2.01 Å and 1 In at 2.10 Å"}, "shortest_distances_of_other_pairs_Å": {"Ni–In": 3.06}, "lowest_mixture_of_other_formulas": [{"formula": "In2TeO6", "space_group": "P321", "share_of_atoms": 0.5, "formation_energy_eV_per_atom": -1.68, "structure_is_from": "the Materials Project"}, {"formula": "Ni3TeO6", "space_group": "R3", "share_of_atoms": 0.278, "formation_energy_eV_per_atom": -1.263, "structure_is_from": "the Materials Project"}, {"formula": "NiTeO4", "space_group": "P2_1/c", "share_of_atoms": 0.167, "formation_energy_eV_per_atom": -1.219, "structure_is_from": "the Materials Project"}, {"formula": "O2", "share_of_atoms": 0.056}], "energy_above_that_mixture_meV_per_atom": 99}, "notes_on_the_results": {"notes": ["Through its 6 O, Ni shares edges with 1 In and 1 Te, and corners with 4 In and 4 Te. Through its 6 O, In shares edges with 1 Ni and 1 Te, and corners with 4 Ni and 4 Te. Through its 6 O, Te shares edges with 1 Ni and 1 In, and corners with 4 Ni and 4 In.", "The formation energy is relative to Ni's fitted energy, tetragonal In, trigonal Te and O₂'s fitted energy.", "Occupations of the d shells' natural orbitals, out of 1 for each spin, with U = 2.4 eV on Ni: Ni, majority 1.00 × 2, 0.99 × 2, 0.70 and minority 1.00, 0.99 × 2, 0.27, 0.19.", "The electrons with a U may settle in several states, and this is the lowest that a search found in this cell.", "Spin–orbit coupling changes the gap by at most a third, and on average narrows the direct gaps by under a third of the least one, so the bands are taken not to be inverted by it. Its band edges weren't searched for again with spin–orbit coupling, so its gap with that may be too wide."]}, "run_times": {"relaxation_and_ground_state": ["The learned potential PET-OMat, first guess at the structure, which DFT may not use (18 atoms): 12 s on 4 vCPUs (AMD EPYC).", "r²SCAN+U single point, 8 runs: from 15 s (18 atoms, 128 k-points, light settings) to 40 s (18 atoms, 150 k-points, spin-polarised, light settings) on 4 vCPUs (AMD EPYC), summing to 4.2 min.", "r²SCAN+U single point, 11 runs (spin-polarised): from 22 s (36 atoms, 75 k-points, light settings) to 2.2 min (36 atoms, 216 k-points) on 16 vCPUs (AMD EPYC), summing to 8.1 min.", "r²SCAN+U search for the lowest filling of the orbitals, 2 runs (spin-polarised, light settings): 33 s (18 atoms, 18 k-points) and 39 s (36 atoms, 12 k-points) on 4 vCPUs (AMD EPYC).", "r²SCAN+U relaxation, 4 runs (spin-polarised): from 33 s (18 atoms, 192 k-points, 8 steps) to 69 s (36 atoms, 54 k-points, 7 steps) on 16 vCPUs (AMD EPYC), summing to 3.6 min.", "r²SCAN+U single point with band energies, 4 runs (36 atoms, spin-polarised): from 30 s (45 k-points, bands at 15 k-points) to 2.7 min (216 k-points, bands at 86 k-points) on 16 vCPUs (AMD EPYC), summing to 6.9 min.", "r²SCAN+U+SOC single point with band energies (36 atoms, 45 k-points, bands at 15 k-points): 6.4 min on 16 vCPUs (AMD EPYC).", "Together these used 7.1 vCPU-hours."]}}